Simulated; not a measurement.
{"formula": "TlDySe2", "space_group": "R-3m", "property": "refractive index and optical absorption", "method": {"name": "r²SCAN+rVV10 by independent particles, moved to HSE06's gap, without excitons, local fields, phonons or spin–orbit coupling", "program": "our DFT code"}, "notes": ["The 4f electrons of Dy are held in the core, so every transition from or to them is missing, and the real crystal can absorb light below these onsets.", "The onsets share the error of HSE06's gap. In our tests on six semiconductors with 4f electrons in the core, HSE06's gap was narrower than the measured one, mostly an edge of absorption, by 0.35 eV on average and by up to 0.6.", "Coordinates of k are in the reciprocal axes of the conventional cell.", "The remaining notes are on the crystal's structure and ground state.", "Dy is calculated as trivalent, with its 4f electrons held in the core, so their moment and levels are left out. Its PAW file is pslibrary's, regenerated with an added f projector that was set by agreement with VASP.", "The gap in r²SCAN+rVV10 is typically 20 to 30% too narrow, by our tests.", "The ground state's values with spin–orbit coupling are our DFT code's without it, plus the changes that VASP finds in r²SCAN, since our DFT code can't add it with our PAW files that hold 4f electrons in the core."], "caution": "Some of these results are doubtful; see the notes after them.", "values": {"refractive_index_at_long_wavelengths": 2.76, "electronic_permittivity": 7.6, "refractive_index_at_589_nm": 3.03, "refractive_index_at_589_nm_by_polarisation": {"across c": 2.98, "along c": 3.11}, "birefringence_at_long_wavelengths": 0.098, "birefringence_at_589_nm": 0.129, "abbe_number": null, "onset_of_direct_absorption_at_1_per_μm_eV": 2.79, "onset_above_band_gap_eV": 1.09, "onset_of_direct_absorption_at_10_per_μm_eV": 3.34, "direct_absorption_at_589_nm_per_μm": 0, "efficiency_of_an_ideal_solar_cell_0.5_μm_thick_by_direct_absorption_percent": 4.4}, "structure": {"cell": {"a": 4.127, "c": 23.085}, "sites": [["Tl", "3a", 0, 0, 0], ["Dy", "3b", 0, 0, 0.5], ["Se", "6c", 0, 0, 0.2353]], "relaxed_in": "r²SCAN+rVV10", "starting_structure": "a calculated one from the Materials Project"}, "ground_state": {"method": "r²SCAN+rVV10", "program": "our DFT code", "energy_above_hull_meV_per_atom": 0, "magnetic_order_without_4f_moments": "none"}, "notes_on_the_results": {"notes": ["Every transition is moved up by 0.20 eV, which makes the least direct gap 2.53 eV, as in HSE06. The band gap in HSE06 is 1.70 eV, and without phonons nothing is absorbed between the two.", "The transition across r²SCAN+rVV10's least direct gap, at the zone-boundary point k = (0, 0, 1.5), is allowed: its Kane energy 2|p|²/m is 1.02 eV, as a mean over polarisations (0.00 across c and 3.1 along c).", "The polarisations' onsets lie close together: their spread, from where one reaches 1 per μm to where all do, is 0.07 eV.", "Up to 10 eV, the mean ε₂, smoothed, has peaks of 15 at 3.9 eV, 16 at 4.5 eV and 3.5 at 8.0 eV.", "The mean index rises by 0.2638 from 656 to 486 nm, for an Abbe number of 7.7, which doesn't count, since the crystal absorbs at or near those wavelengths.", "Sunlight (AM1.5G) offers 22.5 mA/cm² above the band gap of 1.70 eV, of which a film 500 nm thick on a mirror, with no reflection at its front, absorbs 3.5 by direct transitions. With only the radiative loss of a perfect absorber with that gap, a film's efficiency would be 4.4%. With so indirect a gap a real film also absorbs with a phonon's help, as silicon does, and could be far more efficient.", "Spin–orbit coupling, which is left out, narrows the least direct gap by an estimated 0.17 eV, and may move the onsets by as much."], "on_the_method": {"known_error": "We have no test with 4f electrons held in the core, and in our tests on 54 other crystals with direct gaps over 1.2 eV, it missed the refractive index measured below the gap by 3% on average."}}, "run_times": {"this_property": ["Our DFT code, HSE06 single point with band energies (4 atoms, 196 k-points, bands at 4 k-points): 66 s on 16 vCPUs (AMD EPYC).", "Our DFT code, r²SCAN+rVV10 single point with independent-particle optics, 2 runs (4 atoms, 196 k-points): 11 s (1 k-point for the optics, 14 empty bands) and 2.5 min (26 empty bands) on 4 vCPUs (AMD EPYC).", "Together these used 28 vCPU-minutes."]}}